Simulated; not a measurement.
{"formula": "InGaSb2", "space_group": "I-42d", "property": "lattice thermal conductivity", "of": {"temperature_K": 600}, "method": {"name": "the phonons' Boltzmann equation with three-phonon, four-phonon and isotope scattering, and wave-like tunnelling between branches, on forces from r²SCAN+rVV10", "program": "The DFT code, phono3py 4.13 and FourPhonon 1.3, with our own scripts for the force constants", "known_error": "In our test of r²SCAN near 300 K on 44 crystals that are bonded in three dimensions, it lay typically 13% above single crystals' measured values and 50% above polycrystals', and one in ten was off by a factor of 2."}, "notes": ["In and Ga are ordered here on sites with like surroundings, over which a real sample may mix them at random. The conductivity is the ordered model's. Scattering by disorder is left out, so the disordered alloy's may be several times lower, above all where it mixes unlike masses.", "The conductivity is a mean over directions, for the perfect lattice as it is at 0 K, whether or not that survives to this temperature.", "The force constants were fitted to the forces in 140 randomly displaced supercells, without the long-range forces of Born charges, for which the crystal's gap in r²SCAN+rVV10 is too narrow.", "The strongest bonds set the cubic forces' share, which says little of a loosely held atom.", "The carriers' medians are weighted by the heat that each mode carries, and that of the free path needn't be the product of the other two. These medians follow whichever modes still carry the heat, so more scattering can raise them.", "Branches are counted from the lowest at each wavevector.", "The phonons' mesh has 1,210 wavevectors, and a listed mode's share of the heat is that of all its equivalent wavevectors together. The modes nearest Γ also stand for the longer waves that the mesh misses, so their shares, and those of the lowest frequencies, depend on the mesh. The four-phonon rates are sampled at random, so the lifetime and share of a mode that is scattered mostly that way can be far off.", "Tunnelling between branches is in the conductivity, and is left out of the shares of the heat and of the medians. Tunnelling isn't calculated again for any figure in grains, with one isotope or without four-phonon scattering.", "The grains' walls are taken to scatter every phonon.", "Wavevectors q are in the reciprocal axes of the conventional cell.", "The values leave out spin–orbit coupling.", "The remaining notes are on the crystal's structure and ground state.", "The ground state's two gaps alone don't show whether spin–orbit coupling has inverted the bands.", "With spin–orbit coupling a gap in r²SCAN+rVV10 is usually too narrow, unless the bands are inverted, so it needn't be nearer the real one than the gap without."], "caution": "The crystal's structure or ground state is in some doubt; see the notes after the results.", "values": {"conductivity_W_per_m_K": 5.9, "conductivity_by_axis_W_per_m_K": {"a": 6.0, "b": 6.0, "c": 5.5}, "isotopically_pure_conductivity_W_per_m_K": 5.9, "conductivity_in_100_nm_grains_W_per_m_K": 2.7, "lattice_thermal_diffusivity_mm2_per_s": 4.5, "isochoric_heat_capacity_MJ_per_m3_K": 1.31, "heat_carriers": {"median_free_path_nm": 170, "median_speed_km_per_s": 2.1, "median_lifetime_ps": 76, "percent_of_heat_capacity_that_carries_half_the_heat": 0.65}, "frequency_below_which_heat_is_carried_cm-1": {"50%": 28, "90%": 78}, "percent_of_heat_by_frequency_cm-1": {"0 to 20": 31, "20 to 40": 39, "40 to 60": 13, "60 to 80": 7, "80 to 100": 4, "100 to 120": 3, "over 120": 3}, "percent_of_heat_by_branch": {"1": 27, "2": 28, "3": 21, "4": 2, "5": 2, "6": 3, "7 to 24": 16}, "modes_that_carry_the_most_heat": [{"branch": 3, "at": "q = (1/11, 0, 0)", "equivalent_wavevectors": 4, "frequency_cm-1": 18, "speed_km_per_s": 3.7, "lifetime_ps": 290, "percent_of_heat": 6.5}, {"branch": 2, "at": "q = (1/11, 0, 1/5)", "equivalent_wavevectors": 8, "frequency_cm-1": 17, "speed_km_per_s": 2.4, "lifetime_ps": 230, "percent_of_heat": 3.9}, {"branch": 3, "at": "q = (1/11, 0, 1/5)", "equivalent_wavevectors": 8, "frequency_cm-1": 28, "speed_km_per_s": 3.8, "lifetime_ps": 78, "percent_of_heat": 3.5}, {"branch": 1, "at": "q = (1/11, 0, 0)", "equivalent_wavevectors": 4, "frequency_cm-1": 11, "speed_km_per_s": 2.4, "lifetime_ps": 310, "percent_of_heat": 2.9}, {"branch": 3, "at": "q = (0, 0, 1/5)", "equivalent_wavevectors": 2, "frequency_cm-1": 19, "speed_km_per_s": 3.6, "lifetime_ps": 230, "percent_of_heat": 2.9}, {"branch": 2, "at": "q = (1/11, 0, 0)", "equivalent_wavevectors": 4, "frequency_cm-1": 12, "speed_km_per_s": 2.3, "lifetime_ps": 300, "percent_of_heat": 2.7}, {"branch": 3, "at": "q = (1/11, 1/11, 0)", "equivalent_wavevectors": 4, "frequency_cm-1": 27, "speed_km_per_s": 3.9, "lifetime_ps": 120, "percent_of_heat": 2.7}, {"branch": 1, "at": "q = (1/11, 0, 1/5)", "equivalent_wavevectors": 8, "frequency_cm-1": 12, "speed_km_per_s": 1.7, "lifetime_ps": 230, "percent_of_heat": 2.1}], "heat_capacity_weighted_anharmonic_linewidth_percent_of_frequency": 1.9, "cubic_forces_at_classical_thermal_displacements_percent_of_harmonic": 26, "four_phonon_percent_of_heat_carrying_phonons_scattering": 26, "tunnelling_percent_of_conductivity": 2}, "structure": {"cell": {"a": 6.322, "c": 12.56}, "sites": [["In", "4a", 0, 0, 0], ["Ga", "4b", 0, 0, 0.5], ["Sb", "8d", 0.2729, 0.25, 0.125]], "relaxed_in": "r²SCAN+rVV10", "starting_structure": "a calculated one from the Alexandria database"}, "ground_state": {"method": "r²SCAN+rVV10", "program": "dft", "energy_above_hull_meV_per_atom": 5, "magnetic_order": "none"}, "notes_on_the_results": {"notes": ["The conductivity would be 38% higher without four-phonon scattering, and unchanged in the relaxation-time approximation.", "Our own correction for the longest sound waves, which phono3py's mesh samples poorly, gives 14% of the conductivity.", "A separate calculation of its harmonic spectrum, by frozen waves, found no imaginary mode at its own wavevectors.", "The remaining notes are on the crystal's structure and ground state.", "In r²SCAN+rVV10, a gap as narrow as this crystal's is often half the real one, or less."]}, "run_times": {"this_property": ["Drawing of randomly displaced supercells: 1 s on 4 vCPUs (AMD EPYC).", "r²SCAN+rVV10 single point, 144 runs: from 11 s (32 atoms, 16 k-points) to 70 s (40 atoms, 60 k-points) on 16 vCPUs, summing to 61 min.", "phono3py and FourPhonon, phonon Boltzmann transport with three-phonon scattering and randomly sampled four-phonon processes, after a fit of force constants to given forces (8 atoms, 1,210 three-phonon q-points): 3.2 min on 16 vCPUs (Intel Xeon).", "Together these used 17 vCPU-hours."]}}